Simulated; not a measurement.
{"formula": "TaVRh2", "space_group": "P4/mmm", "property": "altermagnetism and spin splitting", "method": {"name": "r²SCAN", "program": "dft", "known_error": "Its classing of a given order agreed with a second analysis for all 137 antiferromagnets in our tests, so it is as sure as the calculated order and structure."}, "notes": ["The values leave out spin–orbit coupling.", "The remaining notes are on the crystal's structure and ground state.", "A non-collinear magnetic order, of which none was calculated, may be lower.", "r²SCAN can give a metal moments that are too large, or that the real one lacks, and can choose the wrong order."], "caution": "The crystal's structure or ground state is in some doubt; see the notes after the results.", "values": {"is_altermagnet": false, "largest_spin_moment_within_a_sphere_μB": 1.03}, "structure": {"cell": {"a": 2.824, "c": 7.314}, "sites": [["Ta", "1a", 0, 0, 0], ["V", "1b", 0, 0, 0.5], ["Rh", "2h", 0.5, 0.5, 0.2715]], "relaxed_in": "r²SCAN", "starting_structure": "a calculated one from the Alexandria database"}, "ground_state": {"method": "r²SCAN", "program": "dft", "energy_above_hull_meV_per_atom": 58, "magnetic_order": "antiferromagnetic"}, "notes_on_the_results": {"notes": ["In the calculated order, spins are opposed in 1/4 of the V–V pairs at 2.82 Å and in half at 3.99 Å. The real crystal's pattern can be another.", "It isn't an altermagnet, since a translation takes one spin's atoms to the other's, which makes the two spins' bands the same at every k-point. None of the orders that were searched is one.", "The remaining notes are on the crystal's structure and ground state.", "In its magnetic order, a distortion shifts atoms by up to 0.05 Å, which is averaged out in the structure that is given."]}}